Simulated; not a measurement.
{"formula": "Ba3Zn2Bi4", "space_group": "C2/m", "property": "orbital make-up of the electronic states", "method": {"name": "r²SCAN+rVV10, with Löwdin's projections of the states", "program": "our DFT code", "known_error": "In our tests on 61 crystals, our DFT code and VASP agreed within 0.05 eV on a centre and 1 point on a share nine times in ten, but another choice of orbitals often changes a share by 10 to 60% of itself, and typically moves a centre by 0.1 eV, or by 0.3 for an early metal's d and 0.7 for a metal's p."}, "notes": ["Our DFT code projects the states on free atoms' orbitals, made orthogonal by Löwdin's method, and our own script averages over energy, so counts and shares are approximate.", "A shell's centre is the mean energy of the middle 80% of its filled states, over all its element's atoms, and its marks are the means around their 10% and 90% points. Its count includes its share of the bonds, so a formally empty shell has one too.", "In our tests against measurement (in arXiv:1505.05245 and arXiv:2007.11150), r²SCAN put the d states of Zn and Cd 1.6 to 3.2 eV too high.", "Energies are from the Fermi level, and states are counted down to −17 eV. A shell may have gaps between its marks, so its centre is a mean and needn't be a level. Weight in a distant band can pull a mark far out, and the centre too.", "Densities of states are of both spins, and are converged to about 5%, except beside narrow peaks and in dips. Those at the Fermi level are averaged over about 0.1 eV, so beside a steep edge they take in its tail.", "The rest of the states lies in shells that aren't named, such as most elements' outer s, or in no orbital, as between the atoms. Most metals' empty p shells aren't projected on, so their neighbours' counts and shares take in part of that weight.", "The empty d shell of Ba is projected on for the shares, and not for the counts.", "The d shell of Ba is wide enough to take in part of the neighbours' states, so its weight at the Fermi level can be too high.", "These states are calculated without spin–orbit coupling, which would split Ba 5p and Bi 6p."], "values": {"filled_shells": {"Ba 5p": {"electrons_per_atom": 6.0, "centre_eV": -13.84, "lower_mark_eV": -14.1, "upper_mark_eV": -13.3}, "Zn 3d": {"electrons_per_atom": 10.0, "centre_eV": -7.26, "lower_mark_eV": -7.3, "upper_mark_eV": -7.2}, "Bi 6s": {"electrons_per_atom": 1.8, "centre_eV": -10.54, "lower_mark_eV": -11.8, "upper_mark_eV": -8.3}, "Bi 6p": {"electrons_per_atom": 4.5, "centre_eV": -1.91, "lower_mark_eV": -4.5, "upper_mark_eV": -0.6}}, "states_at_the_fermi_level_per_eV_per_atom": 0.16, "mean_states_per_eV_per_atom_in_ranges_from_the_fermi_level": {"−1.5 to 0 eV": 0.59, "−0.3 to 0 eV": 0.22, "0 to 0.3 eV": 0.11, "0 to 1.5 eV": 0.24}, "shares_at_the_fermi_level_percent": {"Bi 6p": 68, "Ba 5d": 22, "Bi 6s": 2, "Zn 3d": 1, "the rest": 6}, "states_at_the_fermi_level_per_eV_per_atom_of_its_element": {"Ba 5d": 0.11, "Zn 3d": 0.005, "Bi 6s": 0.007, "Bi 6p": 0.25}}, "structure": {"cell": {"a": 17.906, "b": 4.893, "c": 7.769, "beta": 112.7}, "sites": [["Ba", "2a", 0, 0, 0], ["Ba", "4i", 0.1435, 0, 0.6076], ["Zn", "4i", 0.3346, 0, 0.039], ["Bi", "4i", 0.2069, 0, 0.1734], ["Bi", "4i", 0.4978, 0, 0.3061]], "relaxed_in": "r²SCAN+rVV10", "starting_structure": "a calculated one from the Open Quantum Materials Database"}, "ground_state": {"method": "r²SCAN+rVV10", "program": "our DFT code", "energy_above_hull_meV_per_atom": 20, "magnetic_order": "none"}, "notes_on_the_results": {"notes": ["Within 1.5 eV of the Fermi level the density of states, per eV and atom and averaged over about 0.1 eV, is highest (1.00) at −0.85 eV. It stays above half of that from −2.23 to −0.53 eV, which reaches beyond those 1.5 eV. Within 1.5 eV of the Fermi level it is lowest (0.081) at +0.40 eV."]}, "run_times": {"this_property": ["Our DFT code, r²SCAN+rVV10 single point with density of states, 2 runs (9 atoms, 320 k-points, 1,764-point k-mesh for the density of states): 70 to 90 s each on 16 vCPUs (AMD EPYC).", "Of these, the runs added for the analysis of the shells (methods run: r²SCAN+rVV10) used 24 vCPU-minutes.", "Of these, the runs added for the analysis of the Fermi level (methods run: r²SCAN+rVV10) used 19 vCPU-minutes.", "A calculation may also rest on runs that weren't added for it."]}}